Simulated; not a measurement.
{"formula": "SrO", "space_group": "Fm-3m", "property": "a first look at the mean thermal expansion and, from orthorhombic up, each axis's", "method": {"name": "quasi-harmonic phonons in a learned potential, starting from the crystal as relaxed in r²SCAN", "program": "the learned potential PET-OMat", "settings": {"potential": "PET-OMat"}, "run_in": "PET-OMat", "by_quantity": ["bulk modulus: PET-OMat, Reuss's bound at 300 K, on a structure that the potential relaxed and DFT didn't", "Grüneisen parameter, linear thermal expansion: PET-OMat, quasi-harmonic to first order, on a structure that the potential relaxed and DFT didn't, at 300 K", "heat capacity: PET-OMat, quasi-harmonic to first order, at constant pressure, on a structure that the potential relaxed and DFT didn't, at 300 K", "mean linear thermal expansion: PET-OMat, quasi-harmonic to first order, on a structure that the potential relaxed and DFT didn't"], "in_general": "The potential, not DFT, relaxes the crystal, whose phonons are calculated with it pulled and pushed. Grüneisen's relation gives the expansion, at the volume of 0 K. A potential's phonons can change erratically with strain. Which axis expands most is often wrong. The potential gives the forces and stresses. Our own scripts relax the crystal and take its compliance and force constants by finite differences, phonopy interpolates those, and the scripts sum over the modes.", "caveats": ["This first-order formula was chosen here over the full quasi-harmonic one because it matched measured expansions better, and this crystal may have been among those compared."]}, "notes": ["Thermal expansion, quasi-harmonic to first order, in the learned potential PET-OMat, which learned PBE. The potential itself relaxed the crystal, to 17.61 Å³ per atom, and every value here is for that structure, which DFT didn't relax. The phonons are on a dense mesh, with the crystal pulled and pushed a little. It leaves out electrons, spins, defects, melting and other changes of phase, and any anharmonicity beyond the modes' shift with strain."], "values": {"mean_linear_thermal_expansion_at_300_K_by_a_learned_potential_in_10⁻⁶/K": 14.7, "mean_linear_thermal_expansion_from_300_to_1000_K_by_a_learned_potential_in_10⁻⁶/K": 15.6, "mean_Grüneisen_parameter_at_300_K_by_a_learned_potential": 1.69, "thermal_pressure_coefficient_at_300_K_by_a_learned_potential_in_MPa/K": 3.59, "Reuss_bulk_modulus_at_300_K_by_a_learned_potential_in_GPa": "78.9 (and 84.0 at 0 K without vibrations)", "heat_capacity_at_constant_pressure_at_300_K_by_a_learned_potential_in_J/(K·mol_of_atoms)": 23.2, "thermal_expansion_along_a_at_300_K_by_a_learned_potential_in_10⁻⁶/K": 14.7, "thermal_expansion_along_b_at_300_K_by_a_learned_potential_in_10⁻⁶/K": 14.7, "thermal_expansion_along_c_at_300_K_by_a_learned_potential_in_10⁻⁶/K": 14.7}, "structure": {"cell": {"a": 5.16}, "sites": [["Sr", "4a", 0, 0, 0], ["O", "4b", 0.5, 0.5, 0.5]], "relaxed_in": "r²SCAN", "starting_structure": "a measured one from the Crystallography Open Database"}, "notes_on_the_results": {"notes": ["At 300 K the mean linear coefficient is 14.7 × 10⁻⁶/K. The mean coefficient is 8.5 at 100 K, 13.2 at 200 K, 15.2 at 400 K, 15.5 at 500 K, 15.8 at 700 K and 15.9 at 1000 K, and averages 15.6 from 300 to 1000 K. The modes and the stiffness are kept as at 0 K, so a real crystal's coefficient usually rises further when hot.", "At 300 K the coefficient is the mean Grüneisen parameter, 1.69, times the heat capacity, 2.12 J/(K cm³), over three times the bulk modulus, 81.7 GPa by Reuss's bound, all at the volume that zero-point motion gives at 0 K. The first two multiply to the thermal pressure coefficient, by which the pressure rises at fixed volume: 3.59 MPa/K.", "The lower half of the modes, at 132 cm⁻¹ on average and with 96% of their kinetic energy on Sr, have a Grüneisen parameter of 1.60, and add 7.4 × 10⁻⁶/K to the mean coefficient. For the upper half (287 cm⁻¹, 96% on O) those are 1.80 and 7.3.", "Zero-point motion changes the static crystal's volume by +0.71%, and warming to 300 K by a further +0.87%. That takes the bulk modulus from the static crystal's 84.0 GPa to 78.9. The heat capacity at 300 K is 22.7 J/(K·mol of atoms) at constant volume, and 23.2 at constant pressure."]}, "run_times": {"this_calculation": ["The learned potential PET-OMat, relaxation (2 atoms): 10 s on 4 vCPUs (AMD EPYC).", "The learned potential PET-OMat, relaxation, and quasi-harmonic phonons in supercells (2-atom unit cell): 25 s on 4 vCPUs (AMD EPYC).", "Together these used 2.3 vCPU-minutes."]}}